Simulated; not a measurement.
{"conductor": "Ru (hcp)", "grain_boundary": "asymmetric 70° boundary (10 -6 -4 1)/(8 -6 -2 -9)", "guest": "O", "series": ["One O atom in each repeat of the asymmetric 70° boundary (10 -6 -4 1)/(8 -6 -2 -9) of Ru (hcp)"], "method_of_the_energies": "Plane-wave PAW DFT in our DFT code, at 0 K, without vibrations or spin–orbit coupling. The periodic cell has 238 atoms, and two boundaries about 16 Å apart, which an inversion makes alike. r²SCAN relaxed its atoms (to 0.015 eV/Å, on a coarser mesh, and without the program's test for saddles) and its third vector. The energies are single points on a mesh of 20 k-points in the whole zone, in a single layer along the normal, with a Gaussian smearing of 0.15 eV extrapolated to none, and with the search for lower electronic states on. Those in PBEsol and RPBE are on r²SCAN's structures, scaled evenly to each method's own bulk volume. The plane waves fade out smoothly around 540 eV in r²SCAN, 510 eV in PBEsol and 510 eV in RPBE. The segregation energy is the cost of moving the guest to the boundary from the perfect crystal, so a negative one favours the boundary. In the perfect crystal the guest has the lowest of 3 forms that r²SCAN relaxed, in holes that a learned potential proposed or in an atom's place. That cell is fixed, and has 144 sites and 66 k-points. Any of the host's atoms that are gained or lost count at the bulk's energy. The clean boundary has the same cutoffs and k-points.", "method_of_the_resistance": "Landauer transmission at zero bias between two semi-infinite perfect crystals, from plane-wave PAW DFT in our DFT code, in r²SCAN, PBEsol and LAK (the meta-GGA of Lebeda, Aschebrock and Kümmel), all on one structure. The junction's potential comes from a slab of 344 atoms, with about 15 Å or more of each crystal, k-points that span 38 Å or more, a Gaussian smearing of 0.1 eV and no search for lower electronic states. Each crystal's potential comes from a bulk run of its own. The plane waves fade out smoothly around 540 eV in r²SCAN, 510 eV in PBEsol and 570 eV in LAK. The conductance per area, G, is averaged over the electrons' energies at 300 K, with the atoms at rest, and is summed over 52 inequivalent k-points in r²SCAN, on a fixed mesh of 10×10. With G₁ and G₂ the perfect crystals' ballistic conductances, the specific resistance is 1/G − (1/G₁ + 1/G₂)/2, a formula that takes the arriving electrons' directions to be randomised. 1 fΩ m² is 10⁻¹⁵ Ω m². The junction is one boundary of the periodic cell, cut midway to the next on each side, and not relaxed again. The program's second, refined self-consistent run was left out.", "structure_found_by": "The clean boundary is the lowest that r²SCAN relaxed after a search on learned potentials. The learned potential PET-MAD relaxed one O atom in each of 152 of the boundary's holes, which gave 137 unlike sites that lie within 4 Å of its plane and beside a disturbed atom. This series takes that potential's three lowest, and others spread evenly over its ranks. This one was number 100 from the lowest, and r²SCAN relaxed it, with no annealing. The guests repeat with the cell.", "tests": "For three lone O and C atoms at such boundaries in Ru and Cu, finer meshes at the boundary changed the segregation energy by at most 0.025 eV (2.5%). A finer sum over k-points, with 15 Å of each crystal in place of 11, changed the added resistance by at most 3% of itself. Thicker grains weren't tested with a guest. Without one, grains about 1.7 times as thick changed the resistance by 7% in MoSi2, by 4% in Cu and by under 2% in seven other conductors. On 15 ordered grain boundaries in 11 conductors, 25 Å of each crystal in the slab changed the resistance by at most 0.5%. As a second code, SIESTA with TBtrans repeated 21 of our smaller general boundaries and faults in PBEsol, on the same structures and by the same formula. Of those, 9 had guests, and all were drawn at random. Our DFT code's whole resistance differed from SIESTA's by a median 0.9%, and by at most 19%.", "lab_check": "We found no usable measurement of what a known amount of an impurity adds to a boundary's resistance. On elemental metals' clean boundaries this method missed its lab check, as in earlier studies, since real polycrystals resisted up to several times as much. These energies haven't been compared with measurements.", "geometry": {"chosen": "At random, from the boundaries with unlike planes on the two sides that fit a small periodic cell, are turned by over 15° and lie over 10° from a symmetric one. It stands for a general boundary, but isn't a draw from a real film's.", "lower grain": {"plane": "(10 -6 -4 1)", "along_x": "[0 -1 1 -2]"}, "upper grain": {"plane": "(8 -6 -2 -9)", "along_x": "[-2 -5 7 0]"}, "disorientation_deg": 70, "that_smallest_equivalent_rotation's_axis_from_the_boundary's_normal_deg": 36, "largest_strain_of_either_grain_in_the_plane_percent": 0.14, "r²SCAN_lattice_constants_A": [2.704, 2.704, 4.262]}, "guests_per_nm2": 0.99, "segregation_energy_eV": {"r²SCAN": -0.77, "PBEsol": -0.82, "RPBE": -0.73}, "second_code": {"about": "The segregation energy in eV, from r²SCAN single points without spin in both programs, on the same structures and the same coarser k-points. VASP's cutoff is 600 eV.", "our DFT code": -0.773, "VASP": -0.762, "difference_percent": -1.4}, "resistance": {"r²SCAN": {"specific_resistance_fOhm_m2": 0.827, "conductance_per_fOhm_m2": 0.6848, "perfect_crystal's_ballistic_conductance_per_fOhm_m2": {"lower grain": 1.48, "upper grain": 1.69}, "percent_of_channels_reflected": {"lower grain": 53.8, "upper grain": 59.4}, "percent_that_must_reflect_for_want_of_a_channel_at_the_same_wavevector_of_this_cell": {"lower grain": 0.0, "upper grain": 12.0}, "change_in_the_resistance_on_every_other_k_point_percent": 0.4}, "PBEsol": {"specific_resistance_fOhm_m2": 0.829, "conductance_per_fOhm_m2": 0.6821, "perfect_crystal's_ballistic_conductance_per_fOhm_m2": {"lower grain": 1.48, "upper grain": 1.68}, "percent_of_channels_reflected": {"lower grain": 53.8, "upper grain": 59.4}, "percent_that_must_reflect_for_want_of_a_channel_at_the_same_wavevector_of_this_cell": {"lower grain": 0.0, "upper grain": 13.0}, "change_in_the_resistance_on_every_other_k_point_percent": 0.2}, "LAK": {"specific_resistance_fOhm_m2": 0.833, "conductance_per_fOhm_m2": 0.6822, "perfect_crystal's_ballistic_conductance_per_fOhm_m2": {"lower grain": 1.48, "upper grain": 1.69}, "percent_of_channels_reflected": {"lower grain": 54.1, "upper grain": 59.6}, "percent_that_must_reflect_for_want_of_a_channel_at_the_same_wavevector_of_this_cell": {"lower grain": 0.0, "upper grain": 12.0}, "change_in_the_resistance_on_every_other_k_point_percent": 0.3}}, "its_range_across_methods_as_percent_of_their_mean": 0.7, "resistivity_that_one_such_boundary_across_a_line_every_10_nm_would_add_uOhm_cm": {"r²SCAN": 8.27, "PBEsol": 8.29, "LAK": 8.33}, "the_clean_boundary": {"r²SCAN_energy_J_m2": 2.21, "specific_resistance_fOhm_m2": {"r²SCAN": 0.76, "PBEsol": 0.763, "LAK": 0.765}}, "added_resistance": {"fOhm_m2": {"r²SCAN": 0.067, "PBEsol": 0.067, "LAK": 0.068}, "as_percent_of_the_clean": {"r²SCAN": 8.8, "PBEsol": 8.7, "LAK": 8.8}, "agreement": "Every method has the resistance rise.", "fOhm_m2_on_every_other_k_point": {"r²SCAN": 0.068, "PBEsol": 0.068, "LAK": 0.067}}, "the_boundary": {"about": "In r²SCAN, against the perfect crystal with as many atoms. An atom is disturbed if its dozen or so nearest neighbours lie, as a root mean square, over 0.26 Å from their places on either side. Those counts, the distances and the holes are of the host's atoms alone. A guest's neighbours reach to 1.25 times its shortest bond to another element, allowing for the atoms' sizes.", "guests": [{"height_over_the_boundary's_plane_A": 2.8, "neighbours_A": [["Ru", 1.99], ["Ru", 2.05], ["Ru", 2.1], ["Ru", 2.17], ["Ru", 2.29]], "Voronoi_volume_A3": 11.1, "Bader_charge_e": -0.99}], "the_guest_in_the_bulk": {"sort": "an added atom", "neighbours_A": [["Ru", 1.88], ["Ru", 1.91], ["Ru", 1.91], ["Ru", 1.91]], "Voronoi_volume_A3": 9.9, "Bader_charge_e": -0.98}, "farthest_that_a_host_atom_moved_A": 1.17, "with_the_guests": {"repeat's_area_A2": 100.7, "excess_volume_A3_per_A2": 0.34, "disturbed_atoms_per_nm2": 44.7, "thickness_of_their_layer_A": 9.4, "change_in_pairs_within_3.24_A_per_nm2": {"Ru–Ru": -21.8}, "shortest_distances_A": {"Ru–Ru": {"here": 2.38, "in_the_bulk": 2.64}}, "roomiest_hole's_distance_to_its_atoms_A": {"here": 2.11, "in_the_bulk": 1.89}}, "clean": {"repeat's_area_A2": 100.7, "excess_volume_A3_per_A2": 0.29, "disturbed_atoms_per_nm2": 38.7, "thickness_of_their_layer_A": 6.9, "change_in_pairs_within_3.24_A_per_nm2": {"Ru–Ru": -16.9}, "shortest_distances_A": {"Ru–Ru": {"here": 2.39, "in_the_bulk": 2.64}}, "roomiest_hole's_distance_to_its_atoms_A": {"here": 2.11, "in_the_bulk": 1.89}}}, "structure": {"repeat_in_the_plane_A": [[9.7382, 0.0, 0.0], [4.1066, 10.3436, 0.0]], "lower_crystal": {"fills_the_heights_below_A": -0.134, "vectors_A": [[-9.7382, 0.0, 0.0], [-4.1066, -10.3436, 0.0], [-3.7427, -2.0334, 0.2681]], "atoms_A": [["Ru", 5.054, 1.687, -1.586], ["Ru", 3.558, 0.169, -0.022]]}, "atoms_between_A": [["Ru", 3.562, 0.165, -0.026], ["Ru", 10.283, 10.178, 0.026], ["Ru", 3.912, 8.487, 0.292], ["Ru", 6.549, 8.137, 0.305], ["Ru", 9.913, 6.446, 0.524], ["Ru", 2.802, 6.111, 0.565], ["Ru", 6.177, 4.418, 0.785], ["Ru", 8.795, 4.07, 0.801], ["Ru", 2.444, 2.37, 1.021], ["Ru", 5.063, 2.041, 1.086], ["Ru", 8.419, 0.353, 1.318], ["Ru", 1.316, 0.008, 1.35], ["Ru", 8.794, 8.66, 1.602], ["Ru", 11.404, 8.324, 1.672], ["Ru", 5.038, 6.632, 1.889], ["Ru", 7.664, 6.289, 1.918], ["Ru", 11.054, 4.588, 2.089], ["Ru", 3.929, 4.247, 2.145], ["Ru", 9.929, 2.203, 2.384], ["Ru", 7.302, 2.54, 2.399], ["Ru", 3.556, 0.51, 2.645], ["Ru", 6.166, 0.18, 2.729], ["Ru", 3.92, 8.848, 2.932], ["Ru", 6.527, 8.497, 2.985], ["Ru", 9.927, 6.813, 3.226], ["Ru", 2.79, 6.485, 3.261], ["Ru", 8.805, 4.415, 3.425], ["Ru", 6.172, 4.765, 3.496], ["Ru", 2.437, 2.698, 3.698], ["Ru", 5.058, 2.379, 3.77], ["Ru", 8.411, 0.7, 3.967], ["Ru", 1.337, 0.331, 4.031], ["Ru", 8.846, 9.008, 4.314], ["Ru", 11.437, 8.704, 4.394], ["Ru", 7.638, 6.654, 4.564], ["Ru", 5.034, 7.01, 4.578], ["Ru", 11.01, 4.893, 4.734], ["Ru", 3.914, 4.609, 4.781], ["Ru", 9.951, 2.545, 4.982], ["Ru", 7.265, 2.929, 5.063], ["Ru", 3.591, 0.813, 5.337], ["Ru", 6.219, 0.541, 5.465], ["Ru", 6.623, 8.792, 5.755], ["Ru", 12.409, 6.775, 5.899], ["Ru", 9.88, 7.119, 5.9], ["Ru", 8.773, 4.813, 5.968], ["Ru", 6.149, 5.253, 6.229], ["Ru", 4.969, 2.849, 6.356], ["Ru", 2.355, 3.021, 6.406], ["Ru", 8.584, 0.341, 6.573], ["Ru", 1.395, 0.581, 6.627], ["Ru", 4.28, 8.595, 6.696], ["Ru", 8.777, 9.272, 7.06], ["Ru", 3.715, 5.044, 7.221], ["Ru", 11.316, 8.66, 7.369], ["Ru", 9.546, 2.617, 7.405], ["Ru", 10.806, 5.075, 7.451], ["Ru", 7.7, 7.038, 7.663], ["Ru", 7.058, 2.25, 7.673], ["Ru", 3.723, 1.3, 7.891], ["Ru", 8.051, 4.568, 8.222], ["Ru", 6.305, 9.183, 8.422], ["Ru", 5.151, 6.793, 8.462], ["Ru", 6.022, 0.32, 8.61], ["Ru", 5.533, 4.169, 8.648], ["Ru", 1.528, 1.519, 8.993], ["Ru", 12.193, 6.508, 9.016], ["Ru", 2.797, 3.773, 9.126], ["Ru", 3.603, 8.83, 9.247], ["Ru", 8.746, 1.094, 9.337], ["Ru", 9.567, 6.166, 9.551], ["Ru", 9.952, 3.536, 9.726], ["Ru", 10.756, 8.494, 9.848], ["Ru", 6.926, 5.794, 10.118], ["Ru", 7.332, 3.126, 10.247], ["Ru", 8.076, 8.136, 10.295], ["Ru", 3.508, 0.389, 10.332], ["O", 5.505, 0.832, 10.462], ["Ru", 4.321, 5.382, 10.6], ["Ru", 4.694, 2.757, 10.721], ["Ru", 5.44, 7.782, 10.879], ["Ru", 0.949, 0.017, 10.9], ["Ru", 11.457, 5.03, 11.172], ["Ru", 2.07, 2.397, 11.328], ["Ru", 12.56, 7.396, 11.459], ["Ru", 12.219, 9.968, 11.468], ["Ru", 8.818, 4.668, 11.724], ["Ru", 9.188, 2.014, 11.787], ["Ru", 9.564, 9.624, 11.972], ["Ru", 9.942, 7.04, 11.99], ["Ru", 6.2, 4.298, 12.263], ["Ru", 6.583, 1.657, 12.308], ["Ru", 6.917, 9.256, 12.501], ["Ru", 7.323, 6.682, 12.518], ["Ru", 3.584, 3.926, 12.79], ["Ru", 3.936, 1.29, 12.859], ["Ru", 4.292, 8.895, 13.047], ["Ru", 4.7, 6.304, 13.061], ["Ru", 10.678, 3.551, 13.339], ["Ru", 1.321, 0.922, 13.384], ["Ru", 11.418, 8.541, 13.576], ["Ru", 11.81, 5.918, 13.617], ["Ru", 8.058, 3.17, 13.852], ["Ru", 8.435, 0.553, 13.917], ["Ru", 8.813, 8.184, 14.091], ["Ru", 9.186, 5.562, 14.161], ["Ru", 5.449, 2.817, 14.398], ["Ru", 5.819, 0.189, 14.456], ["Ru", 6.192, 7.799, 14.645], ["Ru", 6.569, 5.197, 14.695], ["Ru", 2.822, 2.443, 14.939], ["Ru", 7.304, 10.159, 14.975], ["Ru", 3.574, 7.431, 15.187], ["Ru", 3.942, 4.819, 15.229], ["Ru", 9.936, 2.064, 15.464], ["Ru", 4.686, 9.798, 15.518], ["Ru", 10.685, 7.068, 15.735], ["Ru", 11.061, 4.454, 15.77], ["Ru", 7.315, 1.699, 16.01], ["Ru", 11.805, 9.423, 16.043]], "upper_crystal": {"fills_the_heights_above_A": 16.154, "vectors_A": [[-9.7382, 0.0, 0.0], [-4.1066, -10.3436, 0.0], [0.7426, 4.988, 0.2679]], "atoms_A": [["Ru", 8.06, 6.694, 16.265], ["Ru", 8.438, 4.078, 16.31]]}}, "run_times": ["relaxations of the guest in the boundary's holes, on the learned potential PET-MAD (238 atoms): 637 s on 32 vCPUs (AMD EPYC).", "r²SCAN relaxation of the boundary with its guest, in our DFT code (238 atoms): 38 s on one H200.", "r²SCAN single points of the grains' perfect crystals, in our DFT code, 2 runs (2 atoms): 10 to 12 s each on one H200.", "r²SCAN relaxation of the clean boundary, in our DFT code (236 atoms): 16 s on one H200.", "relaxations of the guest in the perfect crystal's holes, on the learned potential PET-MAD (145 atoms): 95 s on 16 vCPUs (Intel Xeon).", "r²SCAN relaxation of the guest in the perfect crystal, in our DFT code, 3 runs (144 to 145 atoms): 184 to 344 s each on 16 vCPUs (AMD EPYC).", "r²SCAN single point of the perfect supercell, in our DFT code (144 atoms): 56 s on 16 vCPUs (AMD EPYC).", "r²SCAN single point of the guest in the perfect crystal, in our DFT code (145 atoms): 90 s on one H200.", "r²SCAN single point of the perfect supercell, in our DFT code (144 atoms): 72 s on one H200.", "PBEsol relaxation of the bulk, in our DFT code (2 atoms): 8 s on 16 vCPUs (AMD EPYC).", "PBEsol single point of the guest in the perfect crystal, in our DFT code (145 atoms): 56 s on one H200.", "PBEsol single point of the perfect supercell, in our DFT code (144 atoms): 40 s on one H200.", "RPBE relaxation of the bulk, in our DFT code (2 atoms): 9 s on 16 vCPUs (AMD EPYC).", "RPBE single point of the guest in the perfect crystal, in our DFT code (145 atoms): 57 s on one H200.", "RPBE single point of the perfect supercell, in our DFT code (144 atoms): 44 s on one H200.", "r²SCAN single point of the bicrystal with its guests, in our DFT code (238 atoms): 98 s on one H200.", "PBEsol single point of the bicrystal with its guests, in our DFT code (238 atoms): 60 s on one H200.", "PBEsol single points of the grains' perfect crystals, in our DFT code (2 atoms): 13 s on one H200.", "RPBE single point of the bicrystal with its guests, in our DFT code (238 atoms): 59 s on one H200.", "RPBE single points of the grains' perfect crystals, in our DFT code (2 atoms): 9 s on one H200.", "r²SCAN single point of the bicrystal, in our DFT code (236 atoms): 90 s on one H200.", "PBEsol single point of the bicrystal, in our DFT code (236 atoms): 50 s on one H200.", "RPBE single point of the bicrystal, in our DFT code (236 atoms): 46 s on one H200.", "r²SCAN transmission in our DFT code, 2 runs (343 to 344 atoms): 297 to 303 s each on one H200.", "PBEsol transmission in our DFT code, 2 runs (343 to 344 atoms): 279 to 280 s each on one H200.", "LAK transmission in our DFT code, 2 runs (343 to 344 atoms): 324 to 335 s each on one H200.", "r²SCAN relaxation of the boundary with its guests taken out again, in our DFT code (236 atoms): 32 s on one H200."]}